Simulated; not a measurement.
{"formula": "CoP3", "space_group": "Im-3", "property": "the band gap in LAK, TASK, mTASK or HLE17, semilocal stand-ins for a hybrid", "method": {"name": "a meta-GGA made for gaps, starting from the crystal as relaxed in r²SCAN", "program": "VASP 6.6.1", "settings": {"functional": "mTASK"}, "run_in": "mTASK", "in_general": "Each meta-GGA is self-consistent on the ground state's structure and magnetic order, without spin–orbit coupling. In our tests against measured gaps, mean errors for s–p semiconductors and wide-gap insulators were: TASK +0.1 and −0.5 eV, mTASK +0.4 and +0.5, LAK −0.2 and −2.4, HLE17 −0.3 and −1.7, and r²SCAN −0.6 and −2.5. All were low for oxides with empty d shells, and TASK averaged −0.7 in oxides and fluorides. VASP gives the levels, and our own scripts find the band edges. Any check in GPAW calls Libxc through a wrapper of our own for LAK and HLE17, and makes some of its PAW files afresh."}, "values": {"band_gap_in_mTASK_in_eV": 0, "excess_of_the_least_direct_gap_over_the_band_gap_in_mTASK_in_eV": null}, "structure": {"cell": {"a": 7.69}, "sites": [["Co", "8c", 0.25, 0.25, 0.25], ["P", "24g", 0, 0.1455, 0.3479]], "relaxed_in": "r²SCAN", "starting_structure": "a measured one from the Crystallography Open Database"}, "notes_on_the_results": {"notes": ["Band gap in mTASK, by VASP, on the structure that r²SCAN gave: none, or under 0.05 eV, as the valence and conduction bands touch or nearly do. The valence bands' top is at Γ, and the conduction bands' bottom at H. It was run without spin, as the ground state has no moments, so a gap that needs moments, as a Mott insulator's does, would be missed.", "Band gap in r²SCAN itself, by our DFT code in the ground state: none, as the valence and conduction bands overlap, by at least 0.07 eV. The valence bands' top is at Γ, and the conduction bands' bottom at a point near k = (0.27, 0, 0). Here k is in the reciprocal axes of the conventional cell."]}, "run_times": {"this_calculation": ["VASP, mTASK ground state and band-edge search (16 atoms, 5×5×5 k-mesh): 12 min on 16 vCPUs (Intel Xeon)."]}}